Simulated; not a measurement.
{"formula": "GeP2", "space_group": "Pbam", "property": "point defect", "of": {"defect": "N on P's site", "site": ["P", "4h", 0.0542, 0.8959, 0.5]}, "method": {"name": "r²SCAN+rVV10 supercell at one k-point, searched from several starting structures in PBEsol, corrected for its size, and set against HSE06's band edges", "program": "VASP 6.6.1, with our DFT code for the band edges and the permittivity, and pydefect 0.10.1 for the correction"}, "notes": ["Charges from +2 to −2 were calculated, in a supercell of 72 atoms whose images lie 10.1 Å apart. There, at one mean-value k-point, away from Γ, VASP relaxed 17 defect structures with PBEsol, and then, with r²SCAN+rVV10, the best at each charge that the defect held. A relaxation stops, often at its first step in the second functional, once it is predicted to gain under 4 meV more in the first or 8 meV in the second, and that gain is counted. One that runs out of steps may have up to 50 meV left. The size correction (after Kumagai and Oba) uses a static permittivity of 9.5 to 12.1 by axis. Of three sites it is on the one that is lowest at a charge of 0, by 0.04 and 0.74 eV in PBEsol. Its other charges were started only there, and on another site its levels may differ. Of the four sites that P has, only three were calculated.", "N₂ is taken as no richer than at 1000 K and 1 bar, and all else is at 0 K.", "An electron that might trap itself beside it wasn't sought. Only the nearest neighbours are listed, so longer bonds may be left out.", "The remaining notes are on the crystal's structure and ground state.", "The gap in r²SCAN+rVV10 is typically 20 to 30% too narrow, by our tests."], "caution": "Some of these results are doubtful; see the notes after them.", "structure": {"cell": {"a": 10.056, "b": 14.477, "c": 3.504}, "sites": [["Ge", "4g", 0.0849, 0.1429, 0], ["Ge", "4h", 0.1978, 0.7686, 0.5], ["P", "4g", 0.1561, 0.2957, 0], ["P", "4g", 0.2242, 0.5486, 0], ["P", "4h", 0.0542, 0.8959, 0.5], ["P", "4h", 0.1123, 0.6121, 0.5]], "relaxed_in": "r²SCAN+rVV10", "starting_structure": "a guess, made by putting other elements into another crystal's structure, and relaxing or resizing it with learned potentials"}, "values": {"host_band_gap_eV": 1.64, "stable_charges": [0], "transition_levels": [], "formation_energy_with_fermi_level_at_valence_band_top_eV": {"0": 1.38}, "formation_energy_with_fermi_level_in_mid_gap_eV": 1.38, "growth_for_these_energies": {"favours_the_defect": "most", "chemical_potentials_from_elements_at_0_K_eV": {"N": -1.03, "P": 0.0}, "in_equilibrium_with": ["N₂ gas at 1000 K and 1 bar", "elemental P"]}}, "ground_state": {"method": "r²SCAN+rVV10", "program": "our DFT code", "energy_above_hull_meV_per_atom": 3, "magnetic_order": "none"}, "notes_on_the_results": {"notes": ["Aligned by the mean electrostatic potential, HSE06's valence-band top lies 0.23 eV below r²SCAN+rVV10's, and its conduction-band bottom 0.20 eV above r²SCAN+rVV10's, whose gap is 1.21 eV with the supercell's settings. Unless it is said below, a deep level stays put while those edges move, so its depth changes by that edge's shift.", "The defect is neutral at every Fermi level, with no level in the gap.", "At a charge of 0, it has 3 Ge at 1.92 Å, where P had 3 Ge at 2.31 to 2.34 Å, and lies 0.6 Å off the site.", "These energies put the crystal 3 meV per atom above its competing phases of other formulas, which is within the functional's error, so it is taken as level with them, which narrows the chemical potentials' range or fixes them.", "With the Fermi level at the valence-band top, the formation energy is 3.63 eV at a charge of +2 and 3.38 eV at +1. By these runs those charges are never stable, and in a larger cell the defect may not keep them.", "The remaining notes are on the crystal's structure and ground state.", "Learned potentials relaxed some other structures of this formula and put them higher, and DFT didn't calculate them, so one may still be lower."], "on_the_method": {"known_error": "This sort of defect wasn't checked systematically, but donors' levels deeper than 0.1 eV were 0.4 eV from measured ones on average, and anion vacancies' 0.6 eV; formation energies were 0.5 eV off for Schottky and Frenkel pairs, nearly all in halides, and a like calculation of neutral oxygen vacancies was 0.8 eV off."}}, "run_times": {"this_property": ["Our DFT code, r²SCAN single point (24 atoms, 20 k-points): 12 s on 4 vCPUs (AMD EPYC).", "Our DFT code, r²SCAN single point (24 atoms, 84 k-points): 12 s on 16 vCPUs (AMD EPYC).", "Our DFT code, r²SCAN single point with band energies, 2 runs (24 atoms, 20 k-points): 8 s (bands at 14 k-points) and 15 s (bands at 43 k-points) on 16 vCPUs (AMD EPYC).", "Our DFT code, r²SCAN single point with band energies, 2 runs (24 atoms, 20 k-points): 14 s (bands at 7 k-points) and 17 s (bands at 12 k-points) on 4 vCPUs (AMD EPYC).", "Our DFT code, HSE06 single point with band energies (24 atoms, 32 k-points, bands at 3 k-points): 3.4 min on 32 vCPUs (Intel Xeon).", "Our DFT code, r²SCAN single point with band energies (24 atoms, 32 k-points, bands at 4 k-points): 28 s on 4 vCPUs (Intel Xeon).", "Our DFT code, r²SCAN DFPT Γ-point phonons, permittivity and Born charges with their ground state (24 atoms, 60 k-points, further k-points of its own for the field's response): 7.1 min on 16 vCPUs (Intel Xeon).", "pydefect, finite-size charge corrections, 14 runs: 2 to 4 s each on 4 vCPUs (AMD EPYC), summing to 37 s.", "Its runs, timed or not, include those on the perfect crystal, and any on an element, but not those behind its hull of competing phases."]}}